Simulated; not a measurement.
{"formula": "Cs2NaFeCl6", "space_group": "Fm-3m", "property": "the optical frequencies, with the atoms that move in each", "method": {"name": "lattice dynamics at Γ, starting from the crystal as relaxed in HSE06", "program": "our DFT code", "as_run": ["Our DFT code calculated the vibrations at Γ by perturbation theory in HSE06, for the relaxed crystal, in its magnetic order and averaged over that order's domains. The force constants come from a coarser k-mesh than usual, on which soft polar vibrations come out too soft."], "in_general": "The harmonic frequencies at the zone centre of the primitive cell are calculated in the ground state's own method and magnetic order, for a metal or an insulator. They leave out the longitudinal shift, anharmonicity and the rest of the zone, so they can't show that a crystal is stable. Against 15 or more crystals' measurements, r²SCAN's and HSE06's highest frequency was typically 2 or 3% off, more if soft. Our DFT code gives the force constants, or VASP the forces on displaced atoms, from which our own scripts take them. The scripts impose the crystal's symmetry and the acoustic sum rule, and find the modes."}, "notes": ["Our DFT code calculated the vibrations at Γ by perturbation theory in HSE06, for the relaxed crystal, in its magnetic order and averaged over that order's domains. The force constants come from a coarser k-mesh than usual, on which soft polar vibrations come out too soft."], "caution": "Some of these results are doubtful; see the notes after them.", "values": {"lowest_optical_vibration_at_Γ_in_cm⁻¹": null, "highest_vibration_at_Γ_without_the_longitudinal_shift_in_cm⁻¹": null}, "structure": {"cell": {"a": 10.448}, "sites": [["Cs", "8c", 0.25, 0.25, 0.25], ["Na", "4a", 0, 0, 0], ["Fe", "4b", 0.5, 0.5, 0.5], ["Cl", "24e", 0.2702, 0, 0]], "relaxed_in": "HSE06", "starting_structure": "a measured one from the Crystallography Open Database"}, "notes_on_the_results": {"notes": ["This tool's values are printed only as calculated, and are too unsure to count as results. It has a soft vibration that may be polar, which may need a finer k-mesh than is used for a cell of this size.", "Optical vibrations at Γ in cm⁻¹, each with the element that has the largest share of its kinetic energy: 49 (×3, 100% Cs), 49 (×3, 100% Cl), 61 (×3, 52% Cs), 104 (×3, 100% Cl), 118 (×3, 70% Na), 155 (×3, 100% Cl), 168 (×2, 100% Cl), 181 (×3, 51% Cl), 246 (×3, 53% Cl), 286 (100% Cl). In a polar crystal these are the transverse frequencies.", "Each element's frequency in cm⁻¹, if one of its atoms moved in every primitive cell, all in step, with the other atoms held, as a root mean square over sites and directions: Cs 47, Na 132, Fe 196 and Cl 151. The root mean square of all the frequencies at Γ, with the three acoustic ones as zero, is 140 cm⁻¹."]}, "run_times": {"this_calculation": ["Our DFT code, HSE06 DFPT Γ-point phonons with their ground state (20 atoms, 8 k-points, spin-polarised): 37 min on 32 vCPUs (Intel Xeon)."]}}